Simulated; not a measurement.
{"formula": "AlSnSbO6", "space_group": "P-31c", "property": "point defect", "of": {"defect": "Si on Sb's site"}, "method": {"name": "HSE06 supercell at one k-point, with the atoms held where r²SCAN left them after a search in PBEsol, and corrected for its size", "program": "VASP 6.6.1, with our DFT code for the band gap and the permittivities, and pydefect 0.10.1 for the correction", "known_error": "Only two deep acceptors' levels were checked, which were 0.06 and 0.13 eV deeper than measured; it binds localised holes less deeply than our study in r²SCAN, by up to 2 eV in the widest gaps."}, "notes": ["Charges from +3 to −1 were calculated, in a supercell of 72 atoms whose images lie 10.0 Å apart. There, at one mean-value k-point, away from Γ, VASP relaxed 18 defect structures with PBEsol, and then, with r²SCAN, the best at each charge that the defect held. A relaxation stops, often at its first step in the second functional, once it is predicted to gain under 4 meV more in the first or 8 meV in the second, and that gain is counted. One that runs out of steps may have up to 50 meV left. The size correction (after Kumagai and Oba) uses a static permittivity of 10.7 to 12.3 by axis.", "Each charge's spin was chosen at a k-point that splits degenerate levels, and in PBEsol unless another came close there, so a higher one may be the true one. Only the nearest neighbours are listed, so longer bonds may be left out.", "The remaining notes are on the crystal's structure and ground state.", "The gap in r²SCAN is typically 20 to 30% too narrow, by our tests."], "caution": "Some of these results are doubtful; see the notes after them.", "structure": {"cell": {"a": 4.997, "c": 8.867}, "sites": [["Al", "2c", "1/3", "2/3", 0.25], ["Sn", "2b", 0, 0, 0], ["Sb", "2d", "2/3", "1/3", 0.25], ["O", "12i", 0.0113, 0.3521, 0.1323]], "relaxed_in": "r²SCAN", "starting_structure": "a calculated one from the Alexandria database"}, "values": {"host_band_gap_eV": 3.56, "stable_charges": null, "transition_levels": [{"charges": "+2/0", "above_valence_band_eV": null, "below_conduction_band_eV": null}, {"charges": "0/-1", "above_valence_band_eV": 1.23, "below_conduction_band_eV": 2.33}]}, "ground_state": {"method": "r²SCAN", "program": "our DFT code", "energy_above_hull_meV_per_atom": 42, "magnetic_order": "none"}, "notes_on_the_results": {"notes": ["VASP then ran HSE06 on five of the defect's structures and on the perfect cell, with the atoms held. Those are the states that were stable in r²SCAN or might become so, and the hybrid hasn't tested any other charge. The valence-band top is the perfect cell's highest level, moved by r²SCAN's step from its k-point to the true top, and the gap of 3.6 eV is HSE06's by our DFT code. These values leave out spin–orbit coupling, which hardly changes the ground state's gap.", "The study in r²SCAN has these doubts. At a charge of +2, but for the move of the valence-band top to HSE06's, holes are bound hardly more deeply than in the perfect crystal, if at all, and may lie on the host. So that charge isn't counted. By this method a hole also traps itself in the perfect crystal, by 0.66 eV, so no more than the rest of its depth binds it to the defect. Whether a charge more positive than 0 is stable isn't known, since that turns on an energy that this method can't give. The hybrid ran only on its structures, so a level beside a charge of +2 isn't settled here either.", "As the Fermi level rises through the gap, the defect's charge seems to go from +2 to 0, then −1. (+2/0) isn't settled, and came out 0.41 eV above the valence-band top and 3.16 eV below the conduction-band bottom. It takes more than one electron at once (negative U), and there the charge +1 lies 0.17 eV higher. (0/−1) lies 1.23 eV above the valence-band top and 2.33 eV below the conduction-band bottom.", "Counting from the valence-band top, the study from r²SCAN's energies, in the same gap, has (+2/0) unsettled at 0.70 eV; (0/−1) at 1.68 eV. That study's energy at a charge of 0 isn't plain r²SCAN's, whose self-interaction tends to spread a carrier. The trapped hole's energy is taken from its orbital, as calculated in the same structure without that carrier. Not all of that study's levels are settled.", "At a charge of −1, it has 6 O at 1.81 Å, where Sb had 6 O at 1.98 Å. At a charge of 0, with one unpaired electron and 90% of the atoms' spin on two O, it has 6 O at 1.76 to 1.84 Å, where Sb had 6 O at 1.98 Å. At a charge of +2, with three unpaired electrons and 85% of the atoms' spin on six O, it has 6 O at 1.79 Å, where Sb had 6 O at 1.98 Å.", "At a charge of +1, HSE06 leaves a force of 2.1 eV/Å, net of any in the perfect cell, on an atom of a localised state that misses being stable by 0.17 eV, so that state might gain up to some tenths of an eV by relaxing. With self-interaction taken out, the study in r²SCAN traps a hole 1.68 eV from the valence-band top, at a charge of 0. Methods can differ by half an eV or more on such a carrier, even on one structure.", "HSE06 often makes so wide a gap too narrow, by a few tenths of an eV or, in the widest, by over 2 eV, so levels may lie further from one edge or both than is given, and one just inside the true gap may be missed."]}, "run_times": {"this_property": ["Our DFT code, r²SCAN single point (18 atoms, 75 k-points): 11 s on 4 vCPUs (Intel Xeon).", "Our DFT code, HSE06 single point with band energies (18 atoms, 75 k-points, bands at 1 k-point): 76 s on 16 vCPUs (Intel Xeon).", "Our DFT code, r²SCAN single point with band energies (18 atoms, 144 k-points, bands at 4 k-points): 13 s on 4 vCPUs (Intel Xeon).", "Our DFT code, r²SCAN DFPT Γ-point phonons, permittivity and Born charges with their ground state (18 atoms, 75 k-points, further k-points of its own for the field's response): 55 s on 16 vCPUs (Intel Xeon).", "pydefect, finite-size charge corrections, 30 runs: 2 to 3 s each on 4 vCPUs, summing to 68 s.", "Its runs, timed or not, include those on the perfect crystal, and the semilocal search for the defect's structures."]}}